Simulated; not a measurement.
{"formula": "V3Sb2", "space_group": "C2/m", "property": "phonon spectrum", "method": {"name": "harmonic phonons by finite displacements in r²SCAN", "program": "The DFT code for the forces and phonopy 4.13 for the interpolation, with our own scripts for the force constants and sums", "known_error": "In our tests on crystals that r²SCAN makes magnetic metals, the highest optical frequency at Γ, without any longitudinal shift, was typically 4% from the measured one and at worst 19% (12 crystals), but it gave a stable ferromagnet (hcp Co) a large imaginary mode in two programs."}, "notes": ["The force constants are from frozen waves at 6 distinct wavevectors, on a superlattice that is at least 11 Å across.", "The electrons are smeared by 0.15 eV, which weakens any anomaly that comes from the Fermi surface.", "The sums over the modes are given whether or not the crystal survives to each temperature, and leave out anharmonicity, thermal expansion, the electrons' part and the spins' part.", "The forces are those of its calculated ferrimagnetic order at 0 K.", "The k-points can move a metal's low modes far: in our tests a denser mesh raised one by half in one metal, and made a large imaginary one real in another.", "An instability that the Fermi surface causes between the calculated wavevectors could be missed, as could a weak one to a uniform strain.", "The Debye temperature is that of a Debye spectrum with the same mean frequency, and can lie far from the usual one, which rests on the sound waves.", "The dispersion's lines are in the reciprocal axes of the conventional cell, and run from Γ up to the wave that doubles the primitive cell. A point with * is interpolated, which is least sure for the lowest branches, and can make a real mode imaginary.", "Wavevectors q are in the reciprocal axes of the conventional cell.", "The values leave out spin–orbit coupling.", "The remaining notes are on the crystal's structure and ground state.", "A non-collinear magnetic order, of which none was calculated, may be lower.", "r²SCAN can give a metal moments that are too large, or that the real one lacks, and can choose the wrong order.", "r²SCAN's large moments on V made several metals' volumes over 5% too large in our tests."], "caution": "The crystal's structure or ground state is in some doubt; see the notes after the results.", "structure": {"cell": {"a": 9.501, "b": 5.849, "c": 7.317, "beta": 112.95}, "sites": [["V", "4i", 0.0916, 0, 0.3485], ["V", "8j", 0.1462, 0.2472, 0.6767], ["Sb", "4i", 0.1646, 0, 0.0071], ["Sb", "4i", 0.3928, 0, 0.6665]], "relaxed_in": "r²SCAN", "starting_structure": "a calculated one from the Materials Project"}, "values": {"has_imaginary_modes": false, "highest_frequency_cm-1": 279, "optical_frequencies_at_gamma_cm-1": [85, 100, 101, 105, 109, 119, 122, 134, 149, 168, 170, 179, 193, 210, 213, 215, 227, 234, 238, 240, 242, 250, 254, 256, 262, 263, 279], "frequencies_at_zone_boundary_cm-1": {"q = (1/2, 1/2, 1/2)": [65, 76, 83, 95, 100, 114, 115, 122, 124, 131, 149, 151, 168, 180, 182, 192, 193, 196, 212, 218, 222, 230, 230, 237, 240, 248, 254, 256, 269, 271], "q = (0, 0, 1/2)": [66, 69, 70, 80, 92, 95, 106, 110, 113, 122, 129, 145, 168, 172, 179, 191, 197, 207, 209, 214, 225, 232, 246, 246, 256, 256, 257, 265, 268, 277], "q = (1/2, 1/2, 0)": [73, 86, 90, 96, 101, 109, 110, 118, 123, 134, 145, 147, 166, 181, 187, 191, 193, 196, 215, 219, 223, 228, 230, 242, 242, 248, 252, 257, 267, 273], "q = (1, 0, 0)": [76, 84, 86, 91, 111, 124, 126, 126, 131, 135, 159, 164, 174, 179, 185, 193, 200, 204, 216, 220, 223, 224, 227, 228, 234, 246, 251, 251, 260, 271], "q = (1, 0, 1/2)": [81, 83, 87, 100, 112, 122, 123, 125, 126, 126, 153, 158, 169, 174, 184, 195, 204, 219, 220, 220, 221, 225, 226, 232, 240, 242, 243, 244, 264, 268]}, "dispersion_cm-1": {"(ζ, 0, 0)": {"ζ = 0": [0, 0, 0, 85, 100, 101, 105, 109, 119, 122, 134, 149, 168, 170, 179, 193, 210, 213, 215, 227, 234, 238, 240, 242, 250, 254, 257, 262, 263, 279], "ζ = 1/2*": [54, 56, 79, 91, 103, 107, 109, 122, 128, 128, 138, 143, 171, 180, 187, 191, 206, 210, 219, 227, 230, 233, 238, 239, 243, 246, 252, 253, 258, 275], "ζ = 1": [76, 84, 86, 91, 111, 124, 126, 126, 131, 135, 159, 164, 174, 179, 185, 193, 200, 204, 216, 220, 223, 224, 227, 228, 234, 246, 251, 251, 260, 271]}, "(0, ζ, 0)": {"ζ = 0": [0, 0, 0, 85, 100, 101, 105, 109, 119, 122, 134, 149, 168, 170, 179, 193, 210, 213, 215, 227, 234, 238, 240, 242, 250, 254, 257, 262, 263, 279], "ζ = 1/2*": [72, 82, 91, 94, 105, 112, 120, 123, 123, 127, 128, 135, 173, 176, 185, 188, 196, 202, 217, 229, 231, 233, 233, 238, 242, 245, 246, 257, 262, 271], "ζ = 1": [76, 84, 86, 91, 111, 124, 126, 126, 131, 135, 159, 164, 174, 179, 185, 193, 200, 204, 216, 220, 223, 224, 227, 228, 234, 246, 251, 251, 260, 271]}, "(0, 0, ζ)": {"ζ = 0": [0, 0, 0, 85, 100, 101, 105, 109, 119, 122, 134, 149, 168, 170, 179, 193, 210, 213, 215, 227, 234, 238, 240, 242, 250, 254, 257, 262, 263, 279], "ζ = 1/4*": [37, 40, 54, 89, 91, 100, 104, 109, 119, 120, 132, 148, 168, 171, 179, 192, 205, 208, 213, 220, 227, 235, 245, 245, 251, 255, 258, 264, 266, 279], "ζ = 1/2": [66, 69, 70, 80, 92, 95, 106, 110, 113, 122, 129, 145, 168, 172, 179, 191, 197, 207, 209, 214, 225, 232, 246, 246, 256, 256, 257, 265, 268, 277]}}, "density_of_states": {"bin_width_cm-1": 20, "percent_of_modes": [0, 0, 1, 5, 8, 11, 11, 5, 6, 10, 9, 15, 14, 7]}, "mean_frequency_cm-1": 177, "mean_frequency_by_element_cm-1": {"V": 208, "Sb": 131}, "debye_temperature_of_the_mean_frequency_K": 340, "widest_gap_cm-1": 0, "zero_point_energy_meV_per_atom": 33.0, "vibrational_free_energy_meV_per_atom": {"50 K": 33, "100 K": 30, "200 K": 12, "298 K": -15, "600 K": -144, "1000 K": -373}, "vibrational_entropy_J_per_K_mol_atoms": {"50 K": 2.6, "100 K": 9.7, "200 K": 22.6, "298 K": 31.6, "600 K": 48.4, "1000 K": 61.1}, "isochoric_heat_capacity_J_per_K_mol_atoms": {"50 K": 6.0, "100 K": 14.9, "200 K": 21.6, "298 K": 23.3, "600 K": 24.5, "1000 K": 24.8}, "isochoric_specific_heat_at_298_K_J_per_g_K": 0.294, "mean_on_site_force_constant_N_per_m": {"V": 138, "Sb": 143}, "rms_displacement_along_one_axis_at_298_K_Å": {"V": 0.073, "Sb": 0.075}, "rms_displacement_along_one_axis_at_0_K_Å": {"V": 0.042, "Sb": 0.035}, "rms_displacement_by_axis_at_298_K_Å": {"V": {"a": 0.073, "b": 0.074, "c": 0.074}, "Sb": {"a": 0.074, "b": 0.078, "c": 0.074}}}, "measured": ["Measured on V3Sb2 (Fe3Sn2-type, rhombohedral, R-3m): Debye temperature 237 K (powder, calorimetric, specific heat)."], "ground_state": {"method": "r²SCAN", "program": "dft", "energy_above_hull_meV_per_atom": 36, "magnetic_order": "ferrimagnetic"}, "notes_on_the_results": {"notes": ["The zone's boundary is listed only where a wave doubles the cell. The softest mode there has 77% of its kinetic energy on Sb and 23% on V. Sb moves furthest.", "The spectrum has no gap wider than 6 cm⁻¹.", "The remaining notes are on the crystal's structure and ground state.", "The crystal's relaxation began in space group R-3m with 10 atoms in the primitive cell, and didn't keep that symmetry.", "Learned potentials relaxed some other structures of this formula and put them higher, and DFT didn't calculate them, so one may still be lower."]}, "run_times": {"this_property": ["r²SCAN single point, 78 runs (spin-polarised): from 41 s (10 atoms, 576 k-points) to 8.2 min (20 atoms, 288 k-points) on 16 vCPUs, summing to 4.0 h.", "phonopy, phonon spectrum and thermal properties from given force constants (10 atoms): 2 s on 4 vCPUs (Intel Xeon).", "phonopy, phonon density of states from given force constants (10 atoms): 2 s on 4 vCPUs (Intel Xeon).", "phonopy, phonon dispersion from given force constants (10 atoms): 2 s on 4 vCPUs (Intel Xeon).", "Together these used 64 vCPU-hours."]}}